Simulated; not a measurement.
{"formula": "BaNiAs", "space_group": "Pnma", "property": "Bader charges", "method": {"name": "r²SCAN+rVV10, with Bader's analysis of the density", "program": "our DFT code", "known_error": "In our tests on over 100 crystals, our DFT code's and VASP's mean charges of an element differed by 0.01 e in the median, and by about 0.3 e at most, in perchlorates, where our DFT code's match a calculation with all the electrons."}, "notes": ["A Bader charge is not an oxidation state: in a salt it's usually smaller, and in an alloy it also counts how the atoms share the space.", "Our own script averages the atoms' charges, and gives any maximum of the density on a bond between two like atoms of a non-metal or metalloid to those atoms.", "Electrons between the atoms, as in an electride, count as an atom's unless the density has a maximum there."], "caution": "The crystal's structure or ground state is in some doubt; see the notes after the results.", "structure": {"cell": {"a": 7.671, "b": 4.112, "c": 9.488}, "sites": [["Ba", "4c", 0.0148, 0.25, 0.2027], ["Ni", "4c", 0.404, 0.25, 0.9844], ["As", "4c", 0.2072, 0.25, 0.5489]], "relaxed_in": "r²SCAN+rVV10", "starting_structure": "a calculated one from the Alexandria database"}, "values": {"mean_charges_e": {"Ba": 1.25, "Ni": -0.16, "As": -1.09}, "mean_basin_volumes_Å3": {"Ba": 28.3, "Ni": 16.8, "As": 29.7}}, "ground_state": {"method": "r²SCAN+rVV10", "program": "our DFT code", "energy_above_hull_meV_per_atom": 60, "magnetic_order": "none"}, "notes_on_the_results": {"notes": ["The remaining notes are on the crystal's structure and ground state.", "Another structure of this formula, one built by analogy with a form of BaPtAs, in space group P2_13, lies 17 meV per atom below the crystal."]}, "run_times": {"this_property": ["Our DFT code, r²SCAN+rVV10 single point with Bader charges (12 atoms, 288 k-points): 26 s on 16 vCPUs (Intel Xeon)."]}}